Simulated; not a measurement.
{"formula": "Y2Sc2C", "space_group": "P-3m1", "property": "altermagnetism and spin splitting", "method": {"name": "r²SCAN", "program": "dft", "known_error": "Its classing of a given order agreed with a second analysis for all 137 antiferromagnets in our tests, so it is as sure as the calculated order and structure."}, "notes": ["In the calculated order, spins are parallel out to 3.42 Å, and opposed in all of the Y–Y pairs at 3.52 Å and in none of the Sc–Y pairs at 3.75 Å. The real crystal's pattern can be another.", "The remaining notes are on the crystal's structure and ground state.", "r²SCAN can give a metal moments that are too large, or that the real one lacks, and can choose the wrong order."], "caution": "The crystal's structure or ground state is in some doubt; see the notes after the results.", "values": {"is_altermagnet": false, "largest_spin_moment_within_a_sphere_μB": 0.18}, "structure": {"cell": {"a": 3.422, "c": 11.693}, "sites": [["Y", "2d", "1/3", "2/3", 0.3755], ["Sc", "2d", "1/3", "2/3", 0.8967], ["C", "1a", 0, 0, 0]], "relaxed_in": "r²SCAN", "starting_structure": "a calculated one from the Open Quantum Materials Database"}, "ground_state": {"method": "r²SCAN", "program": "dft", "energy_above_hull_meV_per_atom": 75, "magnetic_order": "antiferromagnetic", "kind_of_order_is_decided_in_this_method": false}, "notes_on_the_results": {"notes": ["It isn't an altermagnet, since a translation takes one spin's atoms to the other's, which makes the two spins' bands the same at every k-point. None of the orders that were searched is one.", "The remaining notes are on the crystal's structure and ground state.", "The magnetic order is undecided, since the lowest states are too close to rank with confidence."]}}